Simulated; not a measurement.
{"material": "amorphous Ge₃₅S₃₅Te₃₀", "nominal_atomic_percent": {"Ge": 35.0, "S": 35.0, "Te": 30.0}, "how_its_cells_were_made": "A learned potential (a NEP) cooled 6 melts of about 100 atoms (starting temperature 1200 K) at 0.7 K/ps, under 0.3 GPa, and another, PET-MAD, annealed them. VASP, in r²SCAN+rVV10 without spin, then relaxed each glass's atoms and volume at 0 K. The melts were cooled under a load, which was chosen to bring six trial glasses near their measured densities. So fast a quench leaves more disorder than a real glass has, and the composition may really crystallise or unmix.", "cells": 6, "density": {"method": "The volume that VASP's r²SCAN+rVV10 gave after the learned potential's quench.", "known_error": "It was about 4% under the measured density in 32 chalcogenide glasses and films.", "g_per_cm3": 4.19}, "thermal_conductivity": {"method": "Calculated by the harmonic theory of Allen and Feldman, in r²SCAN+rVV10 without spin, by our plane-wave PAW DFT code. That relaxed each cell's atoms again at its volume, to 0.003 eV/Å, and found its force constants by perturbation theory, at 300 eV and Γ. They were interpolated to 4×4×4 wavevectors, with the long-ranged forces of the Born charges. Those forces are left out in cells 1 and 4, and the levels there are smeared by 0.05 eV. A mode's diffusivity sums its couplings to the others by the heat flux, and we gave that sum's delta function a Gaussian's standard deviation of 0.45 to 0.46 meV, which is four spacings of the lower half of the modes. The modes have Bose–Einstein statistics, and the structure is frozen at every temperature. Anharmonicity, the long free paths of sound waves, any electrons' heat and a film's interfaces are left out.", "known_error": "It usually reads low, and it failed its check on changes. For about 35 chalcogenide glasses and films at room temperature, it gave a median of about 0.75 of the measured value, and 0.6 to 1.15 for eight in ten. Most bulk selenides read about 0.7, as did Ge₂Sb₂Te₅, the best-measured film, while one laboratory's films and two Te-rich glasses mostly read high. It followed the changes among bulk Ge–Ga–Se glasses, but among like tellurides it did worse than assuming none. Other temperatures are unchecked, and many such glasses soften or crystallise below 600 K.", "numerical_tests": "In tests on about ten chalcogenide cells, another k-point moved the value at 300 K by up to 4%, and the recommended 500 eV by about 1% at most. Leaving out the Born charges' forces lowered it by 2 to 6%. VASP's force constants, with our own sum, gave 7% more in one cell. Twice the atoms moved GeSe₂'s by −1 ± 3%.", "cautions": ["Some of these results are doubtful; see the notes after them."], "at_300_k_w_per_m_k": 0.152, "its_standard_error_over_the_cells": 0.003, "by_cell_at_300_k_w_per_m_k": {"1": 0.158, "2": 0.151, "3": 0.157, "4": 0.156, "5": 0.145, "6": 0.144}, "thermal_diffusivity_at_300_k_mm2_per_s": 0.118, "by_temperature_w_per_m_k": {"100 K": 0.134, "150 K": 0.143, "200 K": 0.148, "250 K": 0.15, "300 K": 0.152, "400 K": 0.153, "500 K": 0.154, "600 K": 0.154}, "notes_on_the_results": {"cautions": ["In cell 2, some interpolated modes away from Γ are imaginary, and are left out.", "Cell 1: Its response to a field was very uneven, or off by over 10% by the program's estimate, so it was run again without the field.", "Cell 4: Its response to a field was very uneven, or off by over 10% by the program's estimate, so it was run again without the field."]}}, "minimum_thermal_conductivity": {"method": "Cahill and Pohl's formula, for comparison, with the speeds of sound from Voigt's averages of VASP's r²SCAN+rVV10 elastic constants. For those a learned potential proposed how the ions follow a strain.", "known_error": "It reads high. For about 35 chalcogenides, the value at 300 K was a median 1.3 times the measured one, and 1.1 to 2.1 for eight in ten. Such cells' Young's moduli average about 14% under the measured ones, so the speeds are probably a little low.", "longitudinal_and_transverse_speeds_km_per_s": [2.51, 1.4], "at_300_k_w_per_m_k": 0.3, "at_high_temperature_w_per_m_k": 0.31}, "thermodynamics": {"method": "Our harmonic sums over the same r²SCAN+rVV10 modes of our DFT code, at constant volume.", "known_error": "They weren't checked against measurements. They leave out anharmonicity, expansion, the glass transition and the configurational entropy.", "heat_capacity_j_per_g_k": {"100 K": 0.212, "150 K": 0.258, "200 K": 0.284, "250 K": 0.299, "300 K": 0.308, "400 K": 0.318, "500 K": 0.323, "600 K": 0.326}, "vibrational_entropy_at_300_k_j_per_k_and_mole_of_atoms": 38.1, "zero_point_energy_mev_per_atom": 31.7}, "vibrations": {"method": "Our sums over the same harmonic r²SCAN+rVV10 modes and Allen–Feldman diffusivities of our DFT code, with the cells pooled. A participation ratio is 1 where all atoms share a mode's energy equally.", "known_error": "They weren't checked against measurements. In four cells of various glasses, VASP's wavenumbers agreed within about 5 cm⁻¹ (root mean square). So small a cell describes the lowest band poorly, and overstates a localised mode's participation ratio.", "columns": ["per cent of the modes", "their mean diffusivity in mm²/s", "per cent of the conductivity at 300 K", "their mean participation ratio at Γ", "per cent of the infrared intensity at Γ, by the Born charges of cells 2, 3, 5 and 6"], "by_wavenumber_per_cm": {"0 to 50": [13.5, 0.323, 40.0, 0.33, 1.5], "50 to 100": [23.0, 0.17, 35.6, 0.4, 5.1], "100 to 150": [17.5, 0.087, 13.6, 0.31, 8.9], "150 to 200": [13.1, 0.044, 5.0, 0.19, 7.9], "200 to 250": [8.9, 0.025, 1.9, 0.1, 9.4], "250 to 300": [3.1, 0.01, 0.2, 0.04, 9.6], "300 to 350": [7.4, 0.022, 1.2, 0.08, 20.4], "350 to 400": [10.2, 0.031, 2.2, 0.11, 31.2], "400 to 450": [3.1, 0.014, 0.3, 0.08, 5.4], "450 to 500": [0.1, 0.002, 0.0, 0.02, 0.4]}}, "dielectric_response": {"method": "Perturbation theory in r²SCAN+rVV10 by our DFT code, on one shifted k-point, with the ions' part from the harmonic modes at Γ. One soft mode can dominate that part in a cell, so these are medians over cells 2, 3, 5 and 6.", "known_error": "These weren't checked against measurements, and defect levels in a quenched cell's gap can inflate them. In 99 chalcogenide cells the electronic constant was a median 6% above that of a method in VASP, and the static one 9%. In cells 2, 3, 5 and 6, the program warned that the k-points may be too few for this response.", "electronic_dielectric_constant": 9.24, "static_dielectric_constant": 15.5, "mean_born_charges_e": {"Ge": 2.33, "S": -1.77, "Te": -0.63}}, "run_times": ["r²SCAN+rVV10 relaxation, perturbation theory with a field and Allen–Feldman sums in our DFT code, 6 runs (100 atoms): 777 to 956 s each on 16 vCPUs (AMD EPYC).", "r²SCAN+rVV10 relaxation, perturbation theory and Allen–Feldman sums in our DFT code, 2 runs (100 atoms): 669 to 681 s each on 16 vCPUs (AMD EPYC)."]}